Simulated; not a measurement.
{"formula": "UMoO4", "space_group": "Cmmm", "property": "effective masses", "method": {"name": "r²SCAN+U without spin–orbit coupling or phonons, as the bare bands' conductivity masses, averaged over each edge's carriers at 300 K", "program": "The DFT code and BoltzTraP2 26.3.1", "known_error": "We have no test on magnets or on bands as narrow as its electrons', whose masses depend strongly on the functional and the U, and whose real carriers often hop as small polarons."}, "notes": ["A carrier's mass is the harmonic mean over directions.", "The distance to the next band is the least at one k-point, among the states within 0.1 eV of the edge.", "A density-of-states mass is that of one band with both spins which would hold as many carriers.", "The moments are held in their order, which a real crystal may have lost at 300 K. Another order, even of nearly the same energy, can halve or double a heavy mass.", "These masses can depend strongly on the U, and with the same U two codes differed by a quarter in one of our tests. Real carriers in such a crystal may hop as small polarons, which are left out.", "In reality an actinide's 5f bands are much changed by spin–orbit coupling and by correlation, which are left out, so the figures for any edge that is made of them are only a rough guide.", "Coordinates of k are in the reciprocal axes of the conventional cell.", "The remaining notes are on the crystal's structure and ground state.", "The ground state's moments on uranium are the spins alone, without the orbital moments that spin–orbit coupling brings. The real moments on uranium, and their order, may be quite different, or they may vanish.", "The gap in r²SCAN+U may be too narrow, but a U on Mo or W can also open a gap in a crystal that is really a metal.", "r²SCAN+U can choose the wrong magnetic order, or give one to a crystal that really has none."], "caution": "The crystal's structure or ground state is in some doubt; see the notes after the results.", "values": {"electron_mass_mₑ": 3.5, "electron_masses_by_direction_mₑ": {"along c": 1.6, "along b": 5.2, "along a": 41}, "electron_density_of_states_mass_mₑ": 3.6, "effective_density_of_conduction_states_at_300_K_per_cm3": 1.7e+20, "conduction_bottom_at": "zone-boundary point k = (0, 0, 0.5)", "distance_to_the_next_conduction_band_of_its_spin_eV": 0.57, "distance_to_the_conduction_bottom_of_the_other_spin_eV": 0.69, "hole_mass_mₑ": 1.7, "hole_masses_by_direction_mₑ": {"along c": 1.0, "along a": 2.1, "along b": 3.1}, "hole_density_of_states_mass_mₑ": 1.2, "effective_density_of_valence_states_at_300_K_per_cm3": 3.1e+19, "valence_top_at": "zone-boundary point k = (0, 1, 0)", "distance_to_the_next_valence_band_of_its_spin_eV": 0.74, "distance_to_the_valence_top_of_the_other_spin_eV": 1.72}, "structure": {"cell": {"a": 6.799, "b": 6.878, "c": 3.474}, "sites": [["U", "2a", 0, 0, 0], ["Mo", "2c", 0.5, 0, 0.5], ["O", "4g", 0.3102, 0, 0], ["O", "4j", 0, 0.1932, 0.5]], "relaxed_in": "r²SCAN+U (U = 1 eV on uranium and 2.7 eV on Mo)", "starting_structure": "a calculated one from the Alexandria database"}, "ground_state": {"method": "r²SCAN+U", "program": "dft", "energy_above_hull_meV_per_atom": 18, "magnetic_order": "ferromagnetic"}, "notes_on_the_results": {"notes": ["The remaining notes are on the crystal's structure and ground state.", "The crystal lies 18 meV per atom above another structure of this formula, one built by analogy with a form of CrUO₄, in space group Pbcn.", "A U works against bonds between atoms of Mo or W, and favours moments in their place. In this crystal, atoms of Mo or W have moments, and their polyhedra share edges or faces. Not all such neighbours really bond. But if these do, their moments, their couplings and the gap may be false, and a form with shorter bonds may be more stable. An oxide may also seem much more stable than it is: of 36 with such moments, the U lowered the energy above the hull in 28, and by over 100 meV per atom in 11."]}, "run_times": {"this_property": ["r²SCAN+U single point with band energies (6 atoms, 448 k-points, bands at 113 k-points, spin-polarised): 49 s on 4 vCPUs (Intel Xeon).", "r²SCAN+U single point with band energies, 4 runs (6 atoms, 448 k-points, spin-polarised): from 20 s (bands at 254 k-points) to 26 s (bands at 320 k-points) on 16 vCPUs (Intel Xeon), summing to 90 s.", "BoltzTraP2, band interpolation and Boltzmann transport (6 atoms, 2 bands, 615 irreducible k-points): 7 s on 4 vCPUs (AMD EPYC).", "Together these used 28 vCPU-minutes."]}}